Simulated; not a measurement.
{"formula": "CaCe2S2F4", "space_group": "I4/mmm", "property": "relaxed structure and formation energy", "method": {"name": "r²SCAN", "program": "dft", "known_error": "On oxides and halides in our tests, it missed measured formation enthalpies by 0.07 eV per atom and volumes by 1% on average. Its competing phases and elements may have used any of our builds. Put on one zero, their energies agreed within 0.13 meV per atom in nine of ten, but about one magnetic run in fifty ended in another state."}, "notes": ["A learned potential took the relaxation's first steps, and DFT finished it. No distortion of lower symmetry was looked for, except any that an order of spins or orbitals brings, so the crystal may be unstable against one.", "The hull is built from a list of measured and predicted phases of these elements, in the same method. Most of those were relaxed by a learned potential and then loosely by DFT, which in a few left the potential's cell as it was.", "The formation energy is relative to fcc Ca, fcc Ce, orthorhombic S₈ and F₂ molecules.", "Our list of phases has no other structure of this formula, so none was compared.", "r²SCAN leaves the 4f electron of trivalent Ce at the Fermi level, which can make an insulator a metal. A partly filled 4f shell has several states in r²SCAN, and a calculation can end in one that is up to 0.1 eV per atom above the lowest.", "Beside the open 4f shell of trivalent Ce, Eu or Yb, the gap in r²SCAN usually opens at the 4f levels, and was 4 to 8 times too narrow in our tests on five oxides.", "r²SCAN can choose the wrong magnetic order, or give one to a crystal that really has none.", "The moment on Ce is the spin alone, without the orbital moment, which opposes the spin and is usually larger."], "caution": "Some of these results are doubtful; see the notes after them.", "structure": {"cell": {"a": 3.951, "c": 19.407}, "sites": [["Ca", "2a", 0, 0, 0], ["Ce", "4e", 0, 0, 0.3478], ["S", "4e", 0, 0, 0.1961], ["F", "8g", 0, 0.5, 0.0681]], "relaxed_in": "r²SCAN", "before_relaxation": {"source": "a calculated one, made by putting other elements into a structure from the Materials Project or the Crystallography Open Database and relaxing it with the learned potential PET-OMat", "space_group": "I4/mmm", "cell": {"a": 3.945, "c": 19.547}, "sites": [["Ca", "2a", 0, 0, 0], ["Ce", "4e", 0, 0, 0.3456], ["S", "4e", 0, 0, 0.197], ["F", "8g", 0, 0.5, 0.0692]]}}, "values": {"formation_energy_eV_per_atom": -3.654, "energy_above_hull_meV_per_atom": 0, "cohesive_energy_eV_per_atom": 5.82, "band_gap_eV": 0.27, "gap_is_direct": true, "least_direct_gap_eV": 0.27, "density_g_per_cm3": 5.05, "volume_Å3_per_atom": 16.83, "magnetic_order": "ferromagnetic", "kind_of_order_is_decided_in_this_method": false, "net_moment_μB_per_formula_unit": 2.0, "dimensions_of_bonding": 3, "is_polar": false, "nearest_neighbours_Å": {"Ca–F": 2.38, "Ce–F": 2.56, "Ce–S": 2.92}, "neighbours": {"Ca": "8 F at 2.38 Å [CaF₈ cube]", "Ce": "4 F at 2.56 Å and 5 S (4 at 2.92 and 1 at 2.94 Å)", "S": "5 Ce (4 at 2.92 and 1 at 2.94 Å)", "F": "2 Ca at 2.38 Å and 2 Ce at 2.56 Å"}, "shortest_distances_of_other_pairs_Å": {"Ca–Ca": 3.95, "Ce–Ce": 3.95}, "lowest_mixture_of_other_formulas": [{"formula": "CeSF", "space_group": "P4/nmm", "share_of_atoms": 0.667, "formation_energy_eV_per_atom": -3.359, "structure_is_from": "the Materials Project"}, {"formula": "CaF2", "space_group": "Fm-3m", "share_of_atoms": 0.333, "formation_energy_eV_per_atom": -4.245, "structure_is_from": "the Materials Project"}], "energy_above_that_mixture_meV_per_atom": 0}, "notes_on_the_results": {"notes": ["The lowest orders that were compared lie within 1 meV per magnetic atom of each other, so in this method the crystal would order only below about 10 K, if at all, unless other pairs of spins couple more strongly.", "Through its 8 F, Ca shares edges with 4 Ca and 8 Ce. Through its 5 S and 4 F, Ce shares faces with 4 Ce, edges with 4 Ca and 4 Ce, and corners with 4 Ce.", "The magnetic order is undecided, since the lowest states are too close to rank with confidence.", "The gap depends on the order: in r²SCAN and on the same k-points, another state, with opposed spins and no net moment, has a gap that is 0.12 eV wider.", "A distortion to a lower symmetry strains the crystal by up to 0.2%, which is averaged out in the structure that is given.", "The band gap is direct, at the zone-boundary point k = (0, 0, 1). Both edges of the gap belong to the majority spin. The valence bands are as high at Γ, to within 0.01 eV. Here k is in the reciprocal axes of the conventional cell."]}, "run_times": {"relaxation_and_ground_state": ["r²SCAN single point, 18 runs (spin-polarised): from 20 s (9 atoms, 64 k-points) to 4.7 min (9 atoms, 243 k-points, light settings) on 4 vCPUs, summing to 30 min.", "r²SCAN single point, 8 runs (spin-polarised): from 16 s (18 atoms, 160 k-points, light settings) to 67 s (18 atoms, 128 k-points) on 16 vCPUs, summing to 5.1 min.", "r²SCAN relaxation, 4 runs (spin-polarised): from 43 s (9 atoms, 256 k-points, 4 steps) to 78 s (18 atoms, 64 k-points, 6 steps) on 16 vCPUs (AMD EPYC), summing to 4.1 min.", "r²SCAN single point (9 atoms, 243 k-points, light settings): 8 s on 4 vCPUs (AMD EPYC).", "r²SCAN single point, 2 runs (18 atoms, spin-polarised, light settings): 11 s (160 k-points) and 18 s (192 k-points) on 16 vCPUs (AMD EPYC).", "r²SCAN single point with band energies (9 atoms, 256 k-points, bands at 152 k-points, spin-polarised): 56 s on 16 vCPUs (AMD EPYC).", "r²SCAN single point with band energies (9 atoms, 256 k-points, bands at 8 k-points, spin-polarised): 92 s on 4 vCPUs (Intel Xeon).", "Together these used 4.9 vCPU-hours."]}}